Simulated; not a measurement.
{"formula": "TiCu2P2", "space_group": "P-3m1", "property": "orbital make-up of the electronic states", "method": {"name": "r²SCAN, with Löwdin's projections of the states", "program": "our DFT code", "known_error": "In our tests on 61 crystals, our DFT code and VASP agreed within 0.05 eV on a centre and 1 point on a share nine times in ten, but another choice of orbitals often changes a share by 10 to 60% of itself, and typically moves a centre by 0.1 eV, or by 0.3 for an early metal's d and 0.7 for a metal's p."}, "notes": ["Our DFT code projects the states on free atoms' orbitals, made orthogonal by Löwdin's method, and our own script averages over energy, so counts and shares are approximate.", "A shell's centre is the mean energy of the middle 80% of its filled states, over all its element's atoms, and its marks are the means around their 10% and 90% points. Its count includes its share of the bonds, so a formally empty shell has one too.", "Energies are from the Fermi level, and states are counted down to −12 eV, or −17 for Ti 3d and P 3p. A shell may have gaps between its marks, so its centre is a mean and needn't be a level. Weight in a distant band can pull a mark far out, and the centre too.", "Densities of states are of both spins, and are converged to about 5%, except beside narrow peaks and in dips. Those at the Fermi level are averaged over about 0.1 eV, so beside a steep edge they take in its tail.", "The rest of the states lies in shells that aren't named, such as most elements' outer s, or in no orbital, as between the atoms. Most metals' empty p shells aren't projected on, so their neighbours' counts and shares take in part of that weight."], "structure": {"cell": {"a": 3.703, "c": 6}, "sites": [["Ti", "1a", 0, 0, 0], ["Cu", "2d", "1/3", "2/3", 0.3656], ["P", "2d", "1/3", "2/3", 0.7627]], "relaxed_in": "r²SCAN", "starting_structure": "a calculated one, made by putting other elements into a structure from the Materials Project or the Crystallography Open Database and relaxing it with the learned potential PET-OMat"}, "values": {"filled_shells": {"Ti 3d": {"electrons_per_atom": 2.9, "centre_eV": -2.91, "lower_mark_eV": -7.1, "upper_mark_eV": -0.7}, "Cu 3d": {"electrons_per_atom": 9.7, "centre_eV": -3.94, "lower_mark_eV": -5.5, "upper_mark_eV": -2.2}, "P 3p": {"electrons_per_atom": 4.2, "centre_eV": -4.48, "lower_mark_eV": -6.8, "upper_mark_eV": -1.3}}, "states_at_the_fermi_level_per_eV_per_atom": 0.18, "mean_states_per_eV_per_atom_in_ranges_from_the_fermi_level": {"−1.5 to 0 eV": 0.38, "−0.3 to 0 eV": 0.14, "0 to 0.3 eV": 0.23, "0 to 1.5 eV": 0.78}, "shares_at_the_fermi_level_percent": {"Ti 3d": 66, "P 3p": 15, "Cu 3d": 10, "the rest": 8}, "states_at_the_fermi_level_per_eV_per_atom_of_its_element": {"Ti 3d": 0.59, "Cu 3d": 0.045, "P 3p": 0.068}}, "ground_state": {"method": "r²SCAN", "program": "our DFT code", "energy_above_hull_meV_per_atom": 0, "magnetic_order": "none"}, "notes_on_the_results": {"notes": ["Within 1.5 eV of the Fermi level the density of states, per eV and atom and averaged over about 0.1 eV, is highest (1.76) at +1.00 eV. It stays above half of that from +0.88 to +1.33 eV. Within 1.5 eV of the Fermi level it is lowest (0.13) at −0.20 eV."]}, "run_times": {"this_property": ["Our DFT code, r²SCAN single point with density of states (5 atoms, 726 k-points, 4,400-point k-mesh for the density of states): 16 s on 4 vCPUs (AMD EPYC)."]}}